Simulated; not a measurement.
{"formula": "CaGaAl", "space_group": "C2/m", "property": "plasma frequency and Fermi velocity", "method": {"name": "r²SCAN", "program": "The DFT code and BoltzTraP2 26.3.1", "known_error": "In our tests on 28 metals, its plasma frequencies missed the measured ones by 13% in the median and were mostly too high, most of all in the magnets Fe and FeSn, at 1.7 and 2.6 times the measured."}, "notes": ["BoltzTraP2 interpolated the bands from 1166 irreducible k-points. The sums over the Fermi surface are at 300 K, without spin–orbit coupling. The plasma frequency is Drude's, unscreened. All electrons are taken to have one mean free path λ, which isn't calculated. Correlations that make electrons heavier are left out."], "values": {"plasma_frequency_eV": 3.28, "rms_fermi_velocity_1e5_m_per_s": 5.75, "resistivity_times_mean_free_path_1e-16_ohm_m2": 27.6, "lowest_plasma_frequency_eV": 2.64, "highest_plasma_frequency_eV": 3.66, "resistivity_times_mean_free_path_along_best_axis_1e-16_ohm_m2": 22.2, "resistivity_times_mean_free_path_along_worst_axis_1e-16_ohm_m2": 41.5}, "structure": {"cell": {"a": 10.555, "b": 4.507, "c": 7.389, "beta": 132.44}, "sites": [["Ca", "4i", 0.0494, 0, 0.3029], ["Ga", "4i", 0.3399, 0, 0.2834], ["Al", "4i", 0.3366, 0, 0.9057]], "relaxed_in": "r²SCAN", "starting_structure": "a calculated one from the Materials Project"}, "ground_state": {"method": "r²SCAN", "program": "dft", "energy_above_hull_meV_per_atom": 12, "magnetic_order": "none"}, "notes_on_the_results": {"notes": ["The plasma frequency is 3.66 eV at 2° from the normal to the bc plane, 3.46 along b and 2.64 at 2° from c, with a root mean square of 3.28. On their own k-mesh, these sums have 0.27 states per eV and atom at the Fermi level.", "The resistivity times λ is 22.2 × 10⁻¹⁶ Ω m² at 3° from the normal to the bc plane, 25.2 along b and 41.5 at 3° from c, with a harmonic mean of 27.6.", "The remaining notes are on the crystal's structure and ground state.", "Another structure of this formula, one from Alexandria in space group Pnma, lies 10 meV per atom below the crystal."]}, "run_times": {"this_property": ["r²SCAN single point with band energies (6 atoms, 360 k-points, bands at 163 k-points): 18 s on 4 vCPUs (AMD EPYC).", "r²SCAN single point with band energies, 4 runs (6 atoms, 360 k-points): from 5 s (bands at 320 k-points) to 10 s (bands at 440 k-points) on 16 vCPUs (AMD EPYC), summing to 29 s.", "BoltzTraP2, band interpolation and Boltzmann transport, 3 runs (6 atoms, 5 bands): from 4 s (440 irreducible k-points) to 11 s (1,166 irreducible k-points) on 4 vCPUs (AMD EPYC), summing to 20 s.", "Together these used 10 vCPU-minutes."]}}